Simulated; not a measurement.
{"formula": "Np2Pt2In", "space_group": "P4/mbm", "property": "electric field gradients and quadrupole couplings", "method": {"name": "r²SCAN", "program": "dft", "known_error": "These runs use the DFT code's usual PAW data, as the ground state did."}, "notes": ["The gradients are for atoms at rest. Vzz is the tensor's principal value of largest size. A coupling is the size of eQVzz/h, for the isotope's tabulated quadrupole moment Q (Stone, IAEA, INDC(NDS)-0833, 2021).", "Spin–orbit coupling is left out, which can move the gradients at and beside Np, Pt and In. In our tests it moved some heavy elements' by next to nothing, and Bi's in Bi₂Se₃ by over half.", "We haven't compared a gradient at Pt with measurement, so the known error doesn't cover it.", "The remaining notes are on the crystal's structure and ground state.", "A partly filled 5f shell has several states in r²SCAN, and a calculation can end in one that is up to 0.1 eV per atom above the lowest, with another gap and another ranking of the magnetic orders. In our tests, r²SCAN's volumes for metals with moments on uranium, plutonium or americium ran from 6% too small to 15% too large.", "The ground state's moments on neptunium are the spins alone, without the orbital moments that spin–orbit coupling brings. The real moments on neptunium, and their order, may be quite different, and in many such metals they vanish.", "DFT can miss strong correlation in the 5f bands of neptunium, so the real states at the Fermi level may be quite different.", "r²SCAN can give a metal moments that are too large, or that the real one lacks, and can choose the wrong order."], "caution": "Some of these results are doubtful; see the notes after them.", "structure": {"cell": {"a": 7.764, "c": 3.811}, "sites": [["Np", "4g", 0.1699, 0.6699, 0], ["Pt", "4h", 0.3676, 0.8676, 0.5], ["In", "2b", 0, 0, 0.5]], "relaxed_in": "r²SCAN", "starting_structure": "a calculated one from the Materials Project"}, "values": {"sites": {"Np": {"Vzz_1e21_V_per_m2": null}, "Pt": {"Vzz_1e21_V_per_m2": 25.8, "asymmetry": 0.45, "Vzz_axis": "along c"}, "In": {"Vzz_1e21_V_per_m2": 8.13, "asymmetry": 0.0, "isotope": "115In", "quadrupole_coupling_size_MHz": 152, "highest_NQR_line_MHz": 25.3}}}, "ground_state": {"method": "r²SCAN", "program": "dft", "energy_above_hull_meV_per_atom": 7, "magnetic_order": "antiferromagnetic"}, "notes_on_the_results": {"notes": ["In 10²¹ V/m², Vzz comes out as +13.2 (asymmetry 0.88) at Np. That isn't given as a value, since the f shell may be partly filled, and this calculation can't be relied on for which of its orbitals are filled.", "By Löwdin's projections in the DFT code, Pt's d orbitals hold 8.92 electrons, and dxy + dx²−y² − (dxz + dyz)/2 − dz² is +0.02, with z along the axis of Vzz. These counts move charge from anions to cations, so they compare only between sites with like neighbours, and to about 0.03 electron. A positive imbalance makes Vzz more positive, but uneven p orbitals, which aren't counted, often outweigh it.", "The gradient at Pt is what is left of large parts that cancel.", "At In, a coarser mesh of k-points may change the gradient by up to a quarter, or by 0.04 × 10²¹ V/m² where it is small.", "The gradients are those of the magnetic state, whose order, uneven filling of the orbitals or slight distortion can give a site a gradient or an asymmetry that the structure's symmetry forbids. Where it makes a site's atoms differ, the largest is given. Vzz runs from +1.61 to +8.13 at In. An NQR line leaves out the hyperfine field of that order, which would split it.", "Where the asymmetry is near 1, Vzz's sign and axis say little.", "The remaining notes are on the crystal's structure and ground state.", "In its magnetic order, a distortion shifts atoms by up to 0.07 Å, which is averaged out in the structure that is given."]}, "run_times": {"this_property": ["r²SCAN single point with electric field gradients (20 atoms, 384 k-points, spin-polarised): 5.0 min on 16 vCPUs (Intel Xeon).", "r²SCAN single point with electric field gradients on a coarser k-mesh as a check (20 atoms, 224 k-points, spin-polarised): 88 s on 16 vCPUs (Intel Xeon).", "r²SCAN single point (20 atoms, 224 k-points, spin-polarised): 4.3 min on 16 vCPUs (AMD EPYC).", "Together these used 2.9 vCPU-hours."]}}